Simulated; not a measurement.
{"fragment": "CHCHCCHCH", "formula": "C5H4", "face": "CoSi₂(110)", "about": "Part of a network of reactions for the thermal atomic layer deposition of CoSi2 on itself. The slab was cut from the crystal at rev-vdW-DF2's lattice (a = 5.349 Å), and is 7.6 Å thick, with its lowest 60% of atoms held and Co and Si outermost. In rev-vdW-DF2 its surface energy is 16% above that of the lowest face that was tried, (111), at chemical potentials midway between those of the film's equilibria with its two neighbouring solids. In rev-vdW-DF2's tests of this slab with Cl, CO and an adatom, a finer k-mesh than the energies' moved an energy of adsorption by up to 0.03 eV (1.8%), a wider cell (where the site was the same) by 0.02 eV (1.3%), and more held layers by 0.03 eV (1.8%), where the percentages are of those energies' mean size.", "method": "Plane-wave PAW DFT. rev-vdW-DF2 made the structures and vibrations, from starts that learned potentials proposed, and r²SCAN+rVV10, optB88-vdW and RPBE are single points on those structures. optB88-vdW is close kin to rev-vdW-DF2, so their agreement shows little, and RPBE has no dispersion, so it binds large fragments too weakly. A star marks what is adsorbed. Each fragment is alone in its cell on a clean face, where a film that grows is crowded and rough. Energies are electronic, with no zero-point energy unless they say so. The slab is Co30Si60, with its lowest 54 atoms held, in a cell of 1.21 nm² by 22.5 Å, with a dipole correction. Its k-mesh is 2×2 shifted for structures and 3×3 shifted for energies, which are extrapolated from a Gaussian smearing of 0.2 eV. Each energy had a search for lower electronic states. rev-vdW-DF2's also tested for a magnet, and the other methods have spin only where it found one. Free molecules and solids were relaxed in rev-vdW-DF2 too, in cells and meshes of their own, and each method has one cutoff for them and the slab. Atoms count as bonded within 1.22 times the sum of their covalent radii plus 0.1 Å, and hollows of different stacking aren't told apart. Wavenumbers are with the slab held still, so by the reduced mass the stretch of a bond to one of its atoms is too low, by up to about half where that atom is much the lighter.", "search": "The learned potential PET-MAD relaxed 112 starts, which were made by docking it at random sites. It then tried 96 changes to the lowest. Another learned potential relaxed 144 more starts. DFT relaxed 2 of the proposed structures.", "known_errors": ["Against 9 binding energies of H, O and small molecules on Ru, Rh and Ir, derived from measurements, the mean absolute error was 0.33 eV (29% of the mean size) in rev-vdW-DF2, 0.49 (43%) in r²SCAN+rVV10, 0.33 (29%) in optB88-vdW and 0.29 (25%) in RPBE. In rev-vdW-DF2, all of them were too strong. RPBE's error is mostly that of NH₃ and two alkanes, which it binds too weakly or not at all. In rev-vdW-DF2, 7 differences between them of over 0.2 eV (0.61 on average) were 25% off, and 100% had the right sign. So rev-vdW-DF2 missed our pass mark (0.2 eV and 25%, with differences under 50% off and 85% right in sign). Trends between faces are barely tested. No measured case had a halogen, a precursor or a large ligand, or was on Mo or a compound.", "A random 75 early fragments were searched again, about three times as hard and from another seed. In rev-vdW-DF2 that found a state over 0.1 eV lower (3% of a mean formation energy) in 6 of them, by at most 0.8 eV. The larger ones among them had had about 50 to 65 starts on PET-MAD, where later ones have 112."], "first_starts_that_became_something_else_on_PET-MAD": {"cyclo[C(CHCH)CHCH]*": 5, "cyclo[CCHCHCHCH]*": 2, "CHCHCHCCH*": 1, "CHCHCCHC* + H*": 1, "others": 1}, "formation_energy_eV": {"reaction": "5 CH4(g) → CHCHCCHCH* + 8 H2(g)", "rev-vdW-DF2": 4.5, "r²SCAN+rVV10": 4.84, "optB88-vdW": 4.5, "RPBE": 6.17, "range": "1.67 eV, 33% of their mean size (0.34 eV without RPBE)", "signs": "agree"}, "in_rev-vdW-DF2": {"bonded": "C to 1 Co and 1 Si (×3); C to 1 Co", "bonds_to_the_slab_Å": {"C1–Si(s)": [1.88], "C1–Co(s)": [2.24], "C5–Si(s)": [1.88], "C5–Co(s)": [2.14], "C6–Co(s)": [2.08], "C8–Si(s)": [1.87], "C8–Co(s)": [2.08]}, "own_bonds_Å": {"C1–H2": 1.1, "C1–C3": 1.39, "C3–H4": 1.1, "C3–C5": 1.44, "C5–C6": 1.44, "C6–H7": 1.1, "C6–C8": 1.42, "C8–H9": 1.09}, "bader_charge_e": -2.26, "bader_charges_e": {"C1": -0.79, "H2": 0.04, "C3": -0.01, "H4": 0.03, "C5": -0.75, "C6": -0.08, "H7": 0.04, "C8": -0.81, "H9": 0.05}, "work_function_eV": {"clean": 5.09, "with_it": 4.51}, "d_band_centre_of_the_bonded_atoms_when_clean_eV": -1.17, "largest_move_of_a_slab_atom_Å": 0.31, "wavenumbers_cm-1": "134 216 259 311 374 431 451 483 533 585 663 689 810 886 917 1021 1085 1180 1209 1253 1280 1381 1409 2963 2984 3009 3047", "poses_and_their_eV_above_it_on_the_structures_mesh": [["C to 1 Co and 1 Si (×3); C to 1 Co", 0.0], ["C to 2 Si; C to 1 Si; C to 1 Co and 1 Si (×2); C to 1 Co", 0.54]], "structure_Å": "C1 0.00 0.00 1.50; H2 -0.83 -0.17 2.20; C3 1.03 0.80 1.99; H4 0.85 1.35 2.93; C5 2.36 0.86 1.45; C6 3.39 1.62 2.10; H7 3.14 2.18 3.00; C8 4.68 1.76 1.51; H9 5.38 2.45 1.99; Co(s) -1.65 0.43 0.05; Si(s) 0.18 -1.12 0.00; Co(s) 3.22 2.33 0.15; Si(s) 2.81 -0.15 -0.06; Si(s) 5.19 0.72 0.04"}, "run_times": ["a search for a fragment's poses with the learned potential PET-MAD (99 atoms): 1,174 s on 16 vCPUs (AMD EPYC).", "relaxations with a learned potential, and not DFT (99 atoms): 24 s on one shared H100.", "rev-vdW-DF2 relaxation of a slab, 3 runs (90 to 99 atoms): 25 to 78 s each on 16 vCPUs (AMD EPYC).", "rev-vdW-DF2 single point on a slab, with a search for lower electronic states, 3 runs (90 to 99 atoms): 28 to 558 s each on 16 vCPUs (AMD EPYC, Intel Xeon).", "r²SCAN+rVV10 single point on a slab, with a search for lower electronic states, 2 runs (90 to 99 atoms): 138 to 234 s each on 16 vCPUs (AMD EPYC, Intel Xeon).", "optB88-vdW single point on a slab, with a search for lower electronic states, 2 runs (90 to 99 atoms): 46 to 165 s each on 16 vCPUs (Intel Xeon).", "RPBE single point on a slab, with a search for lower electronic states, 2 runs (90 to 99 atoms): 35 to 50 s each on 16 vCPUs (AMD EPYC, Intel Xeon).", "rev-vdW-DF2 force constants of an adsorbate by finite differences in the DFT code, 2 runs (99 atoms): 792 to 922 s each on 16 vCPUs (Intel Xeon)."]}